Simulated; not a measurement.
{"guest": "N", "face": "tetragonal MoSi₂(112)", "about": "N in place of Si, from the face inwards. That bears on whether it gathers at the face of a growing film of MoSi2, or is buried in it. The face was cut from the crystal with a = 3.22, c = 7.87 Å, with Si outermost. Its outer atoms shift off their symmetric places, in patterns that lie within 0.02 eV a cell of one another.", "method": "Plane-wave PAW DFT in VASP 6.6.1, with its usual datasets at 450 eV. rev-vdW-DF2 made the structures, from the proposals of the learned potential PET-MAD. RPBE, BEEF-vdW and r²SCAN+rVV10 are single points on those, with all lengths scaled to each one's own lattice. The face is an ideal one, in a small cell with no other defect, and energies are electronic unless they say otherwise. The slab is Mo20Si48, 10.3 Å thick with its lowest 20 atoms held, in a cell of 0.83 nm² by 24 Å. Its k-mesh is 3×2 shifted for structures and 4×4 shifted for energies, which are extrapolated from a Gaussian smearing of 0.2 eV, and have a dipole correction. The slab's runs have no spin, and each state was tested for a magnet from one start in rev-vdW-DF2. As the clean slab relaxed, an atom moved by 0.34 Å from the ideal cut. Against rev-vdW-DF2's, lengths are +0.5% in RPBE, +0.0% in BEEF-vdW, -0.5% in r²SCAN+rVV10. The guest is counted from NH3 less 3/2 H2, in the gas, and the atom that it replaces from solid Si, which needn't be in equilibrium with this compound.", "search": "One Si atom was replaced in each of 4 of its planes. At each site, PET-MAD relaxed 32 starts up to 1.5 Å off the site, and DFT the lowest one or two that stayed within 2.4 Å of it and left the other atoms on theirs. Any structure in which whole planes of the film had slid was set aside, even if lower, since these values are for the unfaulted film. The guest may be lower between the atoms, on top of the face, or where a neighbour has filled the site, none of which is sought here, and nor is any barrier.", "known_errors": ["Our check against measurements, mostly quoted ones, had only lone atoms in pure metals, with no halogen and only two on a lattice site. It added the interstitials' zero-point energies. For the deepest H's energy against the enthalpy of solution in the bulk, in 14 cases (H), rev-vdW-DF2 was off by a mean 0.11 eV (24% of their mean size), and by 21% in the changes between them, which met our mark. The first figure is 42% in RPBE, 52% in BEEF-vdW and 23% in r²SCAN+rVV10. For the face's state against the deepest, beside the enthalpy of segregation, in 15 cases (C, S, Si and H), rev-vdW-DF2 was off by a mean 0.29 eV (23% of their mean size), and by 56% in the changes between them, which missed our mark. The first figure is 25% in RPBE, 25% in BEEF-vdW and 30% in r²SCAN+rVV10. Those on a lattice site were off by 0.70 eV (50%) and 0.75 eV (79%), against measurements that we had marked beforehand as weak.", "In random samples, the differences between a case's states and tops moved by a mean 0.01 eV (1% of their mean size) and at most 0.10 eV, in 174 cases, with two more k-points each way in rev-vdW-DF2. Lone atoms' formation energies then moved by a mean 0.01 eV (1% of their mean size) and at most 0.14 eV, in 171 cases. The Bader charges' grid wasn't tested.", "Our DFT code, a second code with its own datasets, differed on the energies between states and tops by a mean 0.02 eV (1% of their mean size) and at most 0.14 eV, in 122 cases, and in r²SCAN+rVV10 by a mean 0.02 eV (1% of their mean size) and at most 0.15 eV, in 122 cases. It didn't repeat the formation energies.", "On lattice sites, a larger slab moved those differences in rev-vdW-DF2 by a mean 0.11 eV (13% of their mean size) and at most 0.53 eV, in 18 cases, and the formation energies by a mean 0.09 eV (5% of their mean size) and at most 0.59 eV, in 20 cases.", "Between the atoms, a larger slab moved those differences in rev-vdW-DF2 by a mean 0.08 eV (4% of their mean size) and at most 0.37 eV, in 9 cases, and the formation energies by a mean 0.05 eV (4% of their mean size) and at most 0.20 eV, in 9 cases.", "With three times the starts, on the same potential, 1 of 119 states and 1 of 15 tops were new or over 0.05 eV lower."], "sites": [{"site_under_the_outermost_atoms_Å": 0.0, "the_guest_lies": "beside or over the vacancy, rather than in it", "formation_energy_eV": {"rev-vdW-DF2": 1.74, "RPBE": 2.13, "BEEF-vdW": 1.85, "r²SCAN+rVV10": 2.0, "range": "0.39 eV, 20% of their mean size", "signs": "agree"}, "energy_over_that_at_4.4_Å_eV": {"rev-vdW-DF2": -2.07, "RPBE": -2.21, "BEEF-vdW": -2.26, "r²SCAN+rVV10": -2.16, "range": "0.19 eV, 9% of their mean size", "signs": "agree"}, "in_rev-vdW-DF2": {"move_off_the_site_Å": 1.45, "height_over_the_clean_face's_outermost_atoms_Å": -0.31, "nearest_neighbours_Å": {"Si": [1.84, 1.85], "Mo": [2.04]}, "bader_charge_e": -1.77, "largest_move_of_a_film_atom_Å": 0.53, "it_and_its_neighbours_Å": "N 0.00 0.00 -0.31; Si -1.06 -0.28 -1.78; Si -0.49 1.78 -0.41; Mo 1.29 -1.37 -1.11"}}, {"site_under_the_outermost_atoms_Å": 0.5, "the_guest_lies": "beside or over the vacancy, rather than in it", "formation_energy_eV": {"rev-vdW-DF2": 2.04, "RPBE": 2.48, "BEEF-vdW": 2.16, "r²SCAN+rVV10": 2.26, "range": "0.44 eV, 20% of their mean size", "signs": "agree"}, "energy_over_that_at_4.4_Å_eV": {"rev-vdW-DF2": -1.77, "RPBE": -1.85, "BEEF-vdW": -1.95, "r²SCAN+rVV10": -1.9, "range": "0.18 eV, 10% of their mean size", "signs": "agree"}, "in_rev-vdW-DF2": {"move_off_the_site_Å": 1.01, "height_over_the_clean_face's_outermost_atoms_Å": -1.09, "nearest_neighbours_Å": {"Si": [1.77], "Mo": [2.12, 2.23, 2.24]}, "bader_charge_e": -1.58, "largest_move_of_a_film_atom_Å": 0.37, "it_and_its_neighbours_Å": "N 0.00 0.00 -1.09; Si 0.01 1.73 -1.47; Mo 0.00 -0.82 -3.05; Mo -2.22 0.25 -1.16; Mo 2.22 0.26 -1.16"}}, {"site_under_the_outermost_atoms_Å": 2.5, "the_guest_lies": "in the site", "formation_energy_eV": {"rev-vdW-DF2": 2.59, "RPBE": 3.17, "BEEF-vdW": 2.93, "r²SCAN+rVV10": 2.93, "range": "0.58 eV, 20% of their mean size", "signs": "agree"}, "energy_over_that_at_4.4_Å_eV": {"rev-vdW-DF2": -1.22, "RPBE": -1.17, "BEEF-vdW": -1.18, "r²SCAN+rVV10": -1.24, "range": "0.07 eV, 6% of their mean size", "signs": "agree"}, "in_rev-vdW-DF2": {"move_off_the_site_Å": 0.63, "height_over_the_clean_face's_outermost_atoms_Å": -2.8, "nearest_neighbours_Å": {"Si": [1.83, 2.05], "Mo": [2.21, 2.28]}, "bader_charge_e": -1.64, "largest_move_of_a_film_atom_Å": 1.12, "it_and_its_neighbours_Å": "N 0.00 0.00 -2.80; Si -0.01 -0.69 -1.10; Si 0.02 1.81 -3.76; Mo 0.01 -0.52 -4.95; Mo -2.19 0.58 -3.06"}}, {"site_under_the_outermost_atoms_Å": 4.4, "the_guest_lies": "beside or over the vacancy, rather than in it", "formation_energy_eV": {"rev-vdW-DF2": 3.81, "RPBE": 4.34, "BEEF-vdW": 4.11, "r²SCAN+rVV10": 4.17, "range": "0.53 eV, 13% of their mean size", "signs": "agree"}, "in_rev-vdW-DF2": {"move_off_the_site_Å": 0.95, "height_over_the_clean_face's_outermost_atoms_Å": -4.88, "nearest_neighbours_Å": {"Si": [1.82], "Mo": [2.22, 2.23, 2.26, 2.27]}, "bader_charge_e": -1.56, "largest_move_of_a_film_atom_Å": 0.19, "it_and_its_neighbours_Å": "N 0.00 0.00 -4.88; Si 0.00 1.59 -5.77; Mo 0.00 -0.80 -6.95; Mo 0.00 1.38 -3.14; Mo 2.23 0.30 -5.05; Mo -2.24 0.30 -5.05"}}], "doubts": ["Some of these results are doubtful; see the notes after them."], "notes_on_the_results": {"doubts": ["The state at 0.5 Å isn't the lowest that was found. A structure with one of the film's atoms moved by over 1.5 Å lies 1.40 eV lower, in rev-vdW-DF2 on the structures' mesh, and such structures weren't sought for themselves.", "The state at 2.5 Å isn't the lowest that was found. A structure with one of the film's atoms moved by over 1.5 Å lies 0.66 eV lower, in rev-vdW-DF2 on the structures' mesh, and such structures weren't sought for themselves."]}, "run_times": ["rev-vdW-DF2 single points on a crystal at several volumes in VASP, 2 runs (2 to 3 atoms): 395 to 444 s each on 16 vCPUs (AMD EPYC).", "RPBE single points on a crystal at several volumes in VASP, 2 runs (2 to 3 atoms): 23 to 72 s each on 16 vCPUs (AMD EPYC).", "BEEF-vdW single points on a crystal at several volumes in VASP, 2 runs (2 to 3 atoms): 395 to 454 s each on 16 vCPUs (AMD EPYC).", "r²SCAN+rVV10 single points on a crystal at several volumes in VASP, 2 runs (2 to 3 atoms): 367 to 568 s each on 16 vCPUs (AMD EPYC).", "a search with the learned potential PET-MAD, 5 runs (68 atoms): 75 to 111 s each on 16 vCPUs (AMD EPYC).", "rev-vdW-DF2 relaxation of a slab in VASP, with the learned potential PET-MAD choosing the steps, 12 runs (68 atoms): 537 to 2,737 s each on 16 vCPUs (AMD EPYC, Intel Xeon).", "rev-vdW-DF2 single point on a slab in VASP, with Bader's charges by critic2, 6 runs (68 atoms): 488 to 797 s each on 16 vCPUs (AMD EPYC).", "RPBE, BEEF-vdW and r²SCAN+rVV10 single points on a slab in VASP, 5 runs (68 atoms): 1,956 to 3,124 s each on 16 vCPUs (AMD EPYC, Intel Xeon).", "rev-vdW-DF2 test for spin in VASP, 5 runs (68 atoms): 687 to 1,076 s each on 16 vCPUs (AMD EPYC, Intel Xeon).", "rev-vdW-DF2 relaxation of a molecule, and its single points in four functionals, in VASP, 2 runs (2 to 4 atoms): 132 to 197 s each on 16 vCPUs (AMD EPYC, Intel Xeon)."]}